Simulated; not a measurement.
{"material": "amorphous C₅₂H₄₈ at 1.716 g/cm³", "nominal_atomic_percent": {"C": 52.0, "H": 48.0}, "how_its_cells_were_made": "Learned potentials (NEPs) cooled 6 melts of about 150 atoms (starting temperature 4000 K) at 8.8 K/ps, at the stated density. Of several coolings of each, the amorphous one of lowest energy was annealed by the learned potential PET-MAD. The amorphous ones were 5 from NEP89. VASP, in r²SCAN+rVV10 without spin, then relaxed each glass's atoms at 0 K. Springs hindered gas molecules from forming while it was hot. The density is an input. So fast a quench leaves far more dangling bonds than a real film has, and the composition may really crystallise or unmix.", "remarks": ["Some of these results are doubtful; see the notes after them."], "cell": "Number 3 of 4. One cell's values scatter about the glass's.", "atoms_in_the_cell": {"C": 78, "H": 72}, "structure": {"method": "A learned potential's quench, last relaxed in r²SCAN+rVV10 by our DFT code.", "cubic_cell_side_angstrom": 9.922, "positions_angstrom": {"C": [[6.06, 0.92, 7.25], [3.85, 1.26, 2.73], [0.77, 1.4, 5.55], [4.03, 8.79, 5.44], [0.92, 2.31, 6.61], [4.08, 1.54, 8.51], [1.79, 0.36, 3.59], [8.78, 6.21, 4.23], [0.16, 6.23, 5.02], [2.84, 3.38, 5.52], [3.18, 8.13, 6.39], [6.46, 7.63, 2.14], [5.28, 7.27, 6.54], [1.95, 8.2, 1.74], [9.87, 6.6, 6.44], [6.55, 1.02, 1.19], [3.43, 6.25, 7.97], [4.58, 0.63, 7.46], [2.77, 7.33, 2.68], [4.48, 5.3, 8.44], [7.48, 6.22, 6.28], [3.17, 9.78, 0.18], [2.66, 9.48, 1.41], [8.36, 0.85, 6.22], [8.99, 4.45, 1.11], [3.96, 7.27, 7.09], [3.66, 4.54, 5.01], [1.47, 4.48, 1.85], [7.26, 3.11, 2.13], [6.82, 4.72, 8.64], [9.24, 5.73, 0.34], [8.14, 4.07, 5.38], [6.46, 9.05, 2.71], [0.23, 2.4, 1.99], [7.7, 5.48, 5.02], [9.49, 0.62, 5.38], [9.49, 9.05, 1.31], [0.66, 9.46, 3.48], [1.84, 1.3, 4.63], [1.75, 8.27, 6.69], [8.89, 9.62, 8.95], [0.83, 3.3, 9.67], [1.69, 4.46, 7.48], [6.54, 1.42, 3.73], [2.2, 5.78, 7.14], [5.79, 5.36, 7.94], [0.8, 4.47, 8.61], [6.16, 6.3, 6.88], [6.81, 1.86, 2.31], [9.5, 9.62, 4.3], [7.05, 0.05, 6.4], [6.18, 9.85, 3.9], [4.25, 4.58, 9.6], [0.58, 8.52, 2.33], [6.35, 9.61, 1.47], [5.32, 8.37, 5.59], [7.74, 3.58, 0.81], [1.89, 3.4, 6.59], [6.13, 7.91, 9.39], [9.77, 2.4, 7.47], [5.29, 4.02, 0.4], [0.25, 5.69, 9.12], [6.53, 9.14, 5.2], [4.04, 2.01, 3.85], [0.73, 6.99, 8.67], [5.88, 8.34, 0.87], [0.39, 3.66, 1.16], [8.56, 1.8, 7.19], [5.77, 6.38, 2.64], [3.55, 1.18, 9.69], [6.61, 4.13, 9.88], [0.06, 9.72, 0.05], [2.75, 0.43, 2.55], [1.14, 6.93, 7.23], [9.75, 3.23, 8.63], [5.44, 2.34, 4.3], [2.91, 2.24, 4.71], [8.59, 6.67, 6.96]], "H": [[7.04, 7.34, 9.26], [5.75, 3.36, 4.08], [5.25, 6.51, 3.59], [0.06, 2.67, 3.03], [3.24, 4.54, 0.07], [5.31, 7.29, 9.08], [4.02, 0.82, 6.54], [8.34, 8.69, 9.08], [8.76, 3.51, 8.91], [3.69, 9.61, 4.83], [4.22, 2.6, 8.31], [4.39, 4.95, 5.71], [6.77, 5.44, 4.47], [2.51, 5.8, 6.12], [9.28, 9.64, 7.94], [7.51, 7.38, 1.93], [7.33, 3.54, 5.87], [0.36, 0.83, 0.2], [8.08, 2.67, 0.31], [1.59, 9.04, 7.46], [8.95, 5.75, 3.26], [0.87, 6.93, 4.58], [5.09, 9.89, 3.88], [5.08, 3.54, 1.35], [0.17, 7.58, 2.7], [8.47, 3.49, 4.52], [3.05, 6.68, 8.9], [8.15, 0.49, 9.08], [4.41, 9.52, 7.75], [8.89, 8.2, 0.97], [1.15, 1.84, 1.93], [8.44, 7.09, 7.93], [6.14, 1.96, 6.95], [9.89, 7.74, 8.83], [1.72, 5.39, 1.3], [4.64, 1.16, 2.01], [0.65, 5.24, 4.97], [3.17, 9.0, 9.35], [8.97, 4.12, 6.08], [7.32, 8.42, 5.02], [6.48, 5.56, 2.73], [5.06, 6.04, 1.9], [9.64, 6.46, 1.05], [6.43, 1.44, 0.2], [3.34, 1.97, 0.47], [6.16, 8.77, 8.73], [7.81, 4.83, 8.23], [5.42, 2.3, 5.39], [1.19, 8.61, 5.82], [7.36, 3.78, 2.97], [0.95, 9.24, 9.59], [8.45, 7.23, 4.04], [1.7, 2.68, 9.55], [7.45, 1.64, 4.29], [2.15, 6.59, 3.18], [8.28, 6.18, 0.03], [7.77, 2.09, 7.85], [1.57, 7.35, 9.26], [7.35, 9.17, 7.08], [2.38, 3.89, 1.97], [4.8, 8.34, 1.03], [8.62, 9.07, 4.07], [3.3, 7.9, 3.44], [9.33, 1.77, 1.67], [1.14, 4.76, 2.85], [1.79, 7.63, 0.83], [6.47, 0.9, 8.26], [3.02, 5.36, 4.67], [8.83, 4.76, 2.13], [8.78, 9.7, 1.82], [4.18, 4.25, 4.11], [3.5, 6.78, 2.1]]}}, "density": {"method": "It's an input.", "g_per_cm3": 1.72}, "pressure": {"method": "The static pressure at that density, in r²SCAN+rVV10 by our DFT code.", "known_error": "It was within 1.5 GPa of VASP's in 19 films. It depends on the quench, and isn't a prediction of a deposited film's stress.", "gpa": 8.1}, "thermal_conductivity": {"method": "Calculated by the harmonic theory of Allen and Feldman, in r²SCAN+rVV10 without spin, by our plane-wave PAW DFT code. That relaxed the cell's atoms again at its volume, to 0.003 eV/Å, and found its force constants by perturbation theory, at 500 eV and the k-point (¼, ¼, ¼). They were interpolated to 4×4×4 wavevectors. The long-ranged forces of the Born charges are left out in this cell, where the filled and empty levels at that k-point, which may be a defect's, lie within 0.5 eV, and the levels there are smeared by 0.05 eV. A mode's diffusivity sums its couplings to the others by the heat flux, and we gave that sum's delta function a Gaussian's standard deviation of 2.5 meV, which is four spacings of the lower half of the modes. The modes have Bose–Einstein statistics, and the structure is frozen at every temperature. Anharmonicity, the long free paths of sound waves, any electrons' heat and a film's interfaces are left out.", "known_error": "It failed its check, and can read far too low. For 17 films of silicon nitride, silicon and carbon at room temperature, it gave a median 0.7 of the measured value, and 0.4 to 1.0 for eight in ten. It told them apart no better than one constant does. Hydrogenated silicon came out at a third of the measured value, and a bulk diamond-like carbon at under a tenth. Three carbon films read 0.8 to 1.5 at room temperature, and 0.4 to 0.9 at 100 K.", "at_300_k_w_per_m_k": 0.853, "along_x_y_and_z_at_300_k_w_per_m_k": [0.959, 0.684, 0.917], "by_temperature_w_per_m_k": {"100 K": 0.363, "150 K": 0.532, "200 K": 0.664, "250 K": 0.768, "300 K": 0.853, "400 K": 0.982, "500 K": 1.07, "600 K": 1.14}}, "notes_on_the_results": {"remarks": ["1 of the 6 melts ended with crystallites or stacked layers, and is left out.", "At this density 1 of the 6 melts ended with a large hole, or with no network that runs through the cell in all three directions, and is left out.", "The cells together hold free molecules, which a real film might lose: 1 C2H6, 1 CH4."]}, "run_times": ["r²SCAN+rVV10 relaxation, perturbation theory and Allen–Feldman sums in our DFT code (150 atoms): 688 s on 16 vCPUs (AMD EPYC)."]}